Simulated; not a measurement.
{"formula": "Rb6AuI3Br2", "space_group": "C2/m", "property": "lattice thermal conductivity", "of": {"temperature_K": 300}, "method": {"name": "the phonons' Boltzmann equation with three-phonon, four-phonon and isotope scattering, and wave-like tunnelling between branches, on forces from r²SCAN+rVV10", "program": "The DFT code, phono3py 4.13 and FourPhonon 1.3, with our own scripts for the force constants", "known_error": "In our tests near 300 K, some in PBEsol, crystals that were too anharmonic for this method or had imaginary modes came out at 0.3 to 4 times the measured value."}, "notes": ["I and Br are ordered here on sites with like surroundings, over which a real sample may mix them at random. The conductivity is the ordered model's. Scattering by disorder is left out, so the disordered alloy's may be several times lower, above all where it mixes unlike masses.", "An element's sites are numbered in the order in which the structure lists them.", "Wavevectors q are in the reciprocal axes of the conventional cell.", "The values leave out spin–orbit coupling.", "The remaining notes are on the crystal's structure and ground state.", "In our tests on compounds of Rh, Ir, Pd, Pt or Au with oxygen or a halogen, the gap in r²SCAN+rVV10 was typically 30 to 50% narrower than HSE06's, which may itself be too wide.", "With spin–orbit coupling a gap in r²SCAN+rVV10 is usually too narrow, so it needn't be nearer the real one than the gap without."], "caution": "Some of these results are doubtful; see the notes after them.", "values": {"conductivity_W_per_m_K": null}, "structure": {"cell": {"a": 21.8, "b": 5, "c": 10.011, "beta": 103.18}, "sites": [["Rb", "4i", 0.1635, 0, 0.0947], ["Rb", "4i", 0.1706, 0, 0.5742], ["Rb", "4i", 0.4955, 0, 0.758], ["Au", "2a", 0, 0, 0], ["I", "2c", 0, 0, 0.5], ["I", "4i", 0.334, 0, 0.1659], ["Br", "4i", 0.333, 0, 0.6656]], "relaxed_in": "r²SCAN+rVV10", "starting_structure": "a calculated one from the Alexandria database"}, "ground_state": {"method": "r²SCAN+rVV10", "program": "dft", "energy_above_hull_meV_per_atom": 25, "magnetic_order": "none"}, "notes_on_the_results": {"notes": ["The conductivity isn't settled, since in displacements as large as thermal motion's at 300 K the cubic forces are 34.4% of the harmonic ones, and we trust force constants of the lattice at rest only up to 30%. Its phonons' widths are on average 4.2% of their frequencies. The fitted force constants give no imaginary phonon.", "The solution itself came to 1.26 W/(m K), as a mean over directions. That and the figures below may be far off, and count as no values. In our tests, crystals that were too anharmonic mostly came out at 0.4 to 0.9 times their measured conductivities, but CuI at 4 times. The force constants were fitted to the forces in 118 randomly displaced supercells, with Born charges found by perturbation theory with r²SCAN.", "By direction, the solution came to 1.09 W/(m K) along a, 1.37 along b and 1.34 along c.", "The heat capacity is 0.93 MJ/(m³ K). In displacements as large as classical thermal motion's, the cubic forces are 34% of the harmonic ones. The strongest bonds set that figure, which says little of a loosely held atom. Over all the modes, most of which carry little heat, the phonons' widths are on average 4.2% of their frequencies, and would be 2.2% without four-phonon scattering. Four-phonon collisions make 20% of the scattering of those that carry the heat.", "Half of the heat is carried by phonons below 26 cm⁻¹, and nine tenths below 58, in a spectrum that reaches 114. Half is carried by free paths of over 12 nm, in modes that hold 5.1% of the heat capacity. Half is carried by phonons that are faster than 1.3 km/s, and half by those that live longer than 8.5 ps. These medians follow whichever modes still carry the heat, so more scattering can raise them.", "By frequency, in steps of 10 cm⁻¹ from zero, the shares of the heat are 8, 23, 29, 17, 7, 6 and 5%, with 4% above 70. By branch, counted from the lowest at each wavevector, the first 6 carry 20, 17, 13, 9, 6 and 5%, and the other 30 together 30%.", "These are the 8 modes with the largest shares of the heat on this mesh of 714 wavevectors, each with its number of equivalent wavevectors, its frequency, speed and lifetime, and their joint share: branch 2 at q = (0, 1/17, 1/7), ×4, 6 cm⁻¹, 1.7 km/s, 56 ps, 1.0%; branch 1 at q = (0, 1/17, 0), ×2, 4 cm⁻¹, 0.90 km/s, 350 ps, 0.8%; branch 1 at q = (0, 0, 1/7), ×2, 5 cm⁻¹, 1.9 km/s, 47 ps, 0.7%; branch 1 at q = (0, 1/17, 1/7), ×4, 6 cm⁻¹, 1.1 km/s, 84 ps, 0.7%; branch 1 at q = (1/3, 1/17, −1/7), ×4, 7 cm⁻¹, 1.1 km/s, 80 ps, 0.7%; branch 1 at q = (1/3, 0, 0), ×2, 5 cm⁻¹, 0.85 km/s, 190 ps, 0.6%; branch 2 at q = (1/3, 0, 0), ×2, 5 cm⁻¹, 0.86 km/s, 190 ps, 0.6%; branch 3 at q = (0, 1/17, 0), ×2, 9 cm⁻¹, 2.3 km/s, 31 ps, 0.5%. The modes nearest Γ also stand for the longer waves that the mesh misses, so their shares, and those of the lowest frequencies, depend on the mesh. The four-phonon rates are sampled at random, so the lifetime and share of a mode that is scattered mostly that way can be far off.", "It would be 27% higher without four-phonon scattering, the same with one isotope of each element, and 1% lower by relaxation times, which treat every collision as resisting the flow. Tunnelling between modes gives 15% of it, or 0.19 W/(m K), which is left out of the shares of the heat above. Our own correction for the longest sound waves, which phono3py's mesh samples poorly, gives 4% of the conductivity. In grains of 100 nm, whose walls scatter every phonon, it is 1.11 W/(m K), or 88% as much. That includes 0.20 W/(m K) of tunnelling, which was calculated again with the walls' scattering added to the modes' widths. Of the heat in those grains, tunnelling aside, half is carried below 28 cm⁻¹ and nine tenths below 60, and the lowest three branches carry 46%. With tunnelling, the conductivity within such a grain is 0.93 W/(m K) along a, 1.21 along b and 1.19 along c. Tunnelling isn't calculated again for the mean values without four-phonon scattering and with one isotope of each element, but is held at 0.19 W/(m K).", "By the fitted force constants, the lowest optical mode at Γ is 19 cm⁻¹, moving the atoms mostly along c, with 36% of its kinetic energy on Rb (18% on Rb3), 29% on I (14% on I2 and 14% on I1) and 28% on Au; and the lowest mode of the waves that double the cell, at the zone-boundary point q = (1, 0, 0), is 12 cm⁻¹, moving the atoms mostly along c, with 35% of its kinetic energy on Rb (27% on Rb3), 34% on Au and 26% on I (20% on I1). Under 40 cm⁻¹ the fit can be off by tens of cm⁻¹, and can hide a weak instability. A mode can be low because its atoms are heavy, so these shares needn't show which atom is held most loosely.", "At 300 K its phonons are strongly damped. Heat then also shifts their frequencies, which is left out, and can change the value by a third or more.", "A separate calculation of its harmonic spectrum, by frozen waves, found no imaginary mode at its own wavevectors."]}, "run_times": {"this_property": ["Drawing of randomly displaced supercells: 1 s on 4 vCPUs (AMD EPYC).", "r²SCAN+rVV10 single point, 114 runs: from 6 s (48 atoms, 2 k-points) to 82 s (60 atoms, 4 k-points) on 16 vCPUs, summing to 35 min.", "r²SCAN+rVV10 single point, 8 runs (36 atoms, 2 k-points): 22 to 29 s each on 4 vCPUs (Intel Xeon), summing to 3.4 min.", "r²SCAN DFPT permittivity and Born charges with their ground state (12 atoms, 25 k-points, further k-points of its own for the field's response): 37 s on 16 vCPUs (Intel Xeon).", "phono3py and FourPhonon, phonon Boltzmann transport with three-phonon scattering and randomly sampled four-phonon processes, after a fit of force constants to given forces (12 atoms, 714 three-phonon q-points): 7.2 min on 16 vCPUs (AMD EPYC).", "Together these used 12 vCPU-hours."]}}